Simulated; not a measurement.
{"formula": "NaLa2(CO3)3F", "space_group": "P-6m2", "property": "Pockels effect", "method": {"name": "r²SCAN perturbation theory for χ⁽²⁾, the Raman tensors, the Born charges and the vibrations at Γ, in a clamped cell at 0 K and at low optical frequency", "program": "The DFT code, with our own scripts for combining those by Veithen, Gonze and Ghosez's formula", "known_error": "In our tests on ten bulk crystals with gaps over 1.5 eV in r²SCAN, a main entry was typically 16% from the measured one and 0.6 to 1.3 times it, but three or four times off against films of AlN and GaN, and other entries were rougher."}, "notes": ["r is in Voigt's notation, with x along a and z along c. Symmetry gives the entries that aren't listed, and all change sign in the inverted crystal.", "Each largest value is over all polarisations of the light and directions of the field. The field's sense, which isn't given, is the one that makes r positive, and its parts' signs follow that.", "A field E changes the refractive index n by −n³rE/2.", "The remaining notes are on the crystal's structure and ground state.", "The gap in r²SCAN is typically 20 to 30% too narrow, by our tests."], "values": {"largest_r_pm_per_V": 4.01, "largest_n3r_pm_per_V": 22.8, "largest_n3r_over_the_permittivity_along_the_field_pm_per_V": 2.06, "of_the_largest_r": {"light_polarised": "along a", "field": "at θ = 90° from z and φ = 90° from x", "electrons_part_pm_per_V": 1.69, "ions_part_pm_per_V": 2.32, "clamped_permittivity_along_the_field": 11.1, "vibrations_that_give_most": [{"frequency_cm-1": 176, "part_pm_per_V": 1.2, "kinetic_energy": "40% on La, 34% on O and 11% on Na"}, {"frequency_cm-1": 208, "part_pm_per_V": 0.71, "kinetic_energy": "75% on O"}]}, "r_pm_per_V": {"r22": -4.01}, "electrons_parts_pm_per_V": {"r22": -1.69}, "ions_parts_pm_per_V": {"r22": -2.32}, "refractive_indices_for_light_polarised": {"across c": 1.784, "along c": 1.602}}, "structure": {"cell": {"a": 5.099, "c": 8.657}, "sites": [["Na", "1a", 0, 0, 0], ["La", "2h", "1/3", "2/3", 0.2749], ["C", "1b", 0, 0, 0.5], ["C", "2i", "2/3", "1/3", 0.1938], ["O", "3k", 0.1456, 0.8544, 0.5], ["O", "6n", 0.8119, 0.1881, 0.1964], ["F", "1c", "1/3", "2/3", 0]], "relaxed_in": "r²SCAN", "starting_structure": "a calculated one from the Open Quantum Materials Database"}, "ground_state": {"method": "r²SCAN", "program": "dft", "energy_above_hull_meV_per_atom": 0, "magnetic_order": "none"}, "notes_on_the_results": {"notes": ["The electrons' response keeps r²SCAN's own gap, which is about 4.3 eV on its k-mesh, though a mesh can miss the band edges. The cell is clamped, as above its acoustic resonances, so the part that a piezoelectric strain adds is left out.", "The product n³r is largest for about the same light and field as r.", "The ratio of n³r to the clamped permittivity along the field is largest for about the same light and field as r."]}, "run_times": {"this_property": ["r²SCAN DFPT Raman tensors and χ⁽²⁾ with their ground state (16 atoms, 18 k-points, 48-point k-mesh for the density and further k-points of its own for the field's response): 32 s on 16 vCPUs (AMD EPYC).", "r²SCAN DFPT Γ-point phonons, permittivity and Born charges with their ground state (16 atoms, 75 k-points, further k-points of its own for the field's response): 32 s on 16 vCPUs (AMD EPYC).", "Together these used 17 vCPU-minutes."]}}